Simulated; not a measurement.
{"material": "amorphous Sb₃₃As₁₇Se₅₀", "nominal_atomic_percent": {"As": 17.0, "Sb": 33.0, "Se": 50.0}, "how_its_cells_were_made": "A learned potential (a NEP) cooled 6 melts of about 100 atoms (starting temperature 1200 K) at 0.7 K/ps, under 0.3 GPa, and another, PET-MAD, annealed them. VASP, in r²SCAN+rVV10 without spin, then relaxed each glass's atoms and volume at 0 K. The melts were cooled under a load, which was chosen to bring six trial glasses near their measured densities. So fast a quench leaves more disorder than a real glass has, and the composition may really crystallise or unmix.", "cell": "Number 4 of 6. One cell's values scatter about the glass's.", "atoms_in_the_cell": {"As": 17, "Sb": 33, "Se": 50}, "structure": {"method": "A learned potential's quench, last relaxed in r²SCAN+rVV10 by our DFT code.", "cubic_cell_side_angstrom": 14.392, "positions_angstrom": {"As": [[2.88, 12.61, 12.64], [0.94, 3.97, 4.98], [7.33, 6.73, 9.01], [12.77, 6.67, 5.89], [9.9, 2.59, 5.79], [11.6, 13.22, 10.79], [3.26, 13.99, 0.26], [0.48, 5.7, 12.73], [10.23, 13.59, 6.95], [12.16, 3.41, 6.43], [12.95, 4.65, 4.41], [12.62, 9.04, 7.54], [3.83, 10.29, 12.61], [9.61, 1.35, 7.92], [11.8, 5.43, 7.8], [14.03, 13.95, 5.23], [1.95, 9.11, 13.8]], "Sb": [[12.41, 13.67, 1.9], [7.3, 13.31, 12.64], [10.49, 1.2, 11.48], [6.87, 4.19, 9.58], [3.84, 14.04, 7.28], [1.4, 5.55, 1.18], [3.09, 3.79, 9.04], [9.06, 9.04, 0.01], [0.13, 10.02, 4.88], [5.62, 12.25, 3.88], [6.87, 4.71, 0.1], [3.65, 11.04, 2.07], [4.47, 10.99, 9.27], [11.94, 6.73, 1.5], [1.75, 13.49, 3.62], [6.97, 8.88, 6.05], [13.89, 4.54, 9.4], [0.99, 2.23, 2.86], [9.6, 12.17, 9.27], [11.26, 4.23, 13.68], [0.3, 13.24, 11.98], [10.32, 7.04, 4.84], [5.41, 7.8, 10.49], [9.12, 6.81, 11.05], [8.92, 0.01, 3.35], [9.26, 4.09, 2.99], [4.19, 1.47, 12.89], [6.28, 8.25, 2.46], [13.62, 14.19, 8.62], [4.57, 4.48, 3.28], [0.45, 9.57, 10.25], [5.98, 2.87, 6.13], [11.13, 12.12, 13.2]], "Se": [[3.95, 8.83, 3.42], [3.77, 8.59, 8.56], [7.41, 7.54, 12.96], [5.58, 1.39, 8.23], [14.34, 7.7, 1.5], [0.63, 8.91, 7.36], [11.35, 8.12, 13.74], [11.16, 8.74, 3.07], [4.87, 6.11, 1.19], [6.81, 6.74, 4.51], [3.37, 2.78, 1.76], [6.89, 3.04, 2.2], [8.78, 6.03, 1.29], [3.91, 0.49, 4.85], [1.44, 3.81, 11.85], [2.05, 5.79, 3.85], [8.08, 13.68, 5.75], [4.67, 4.62, 10.98], [0.62, 1.09, 6.78], [0.59, 0.97, 10.46], [6.77, 1.47, 13.04], [8.79, 4.28, 11.47], [12.45, 10.99, 6.1], [12.29, 9.85, 9.84], [7.53, 10.34, 3.91], [4.28, 13.84, 11.15], [14.08, 11.82, 2.53], [13.97, 3.76, 1.29], [9.23, 10.63, 12.31], [9.54, 14.09, 13.87], [11.67, 1.9, 9.05], [1.09, 12.02, 9.63], [8.3, 4.22, 6.59], [10.48, 12.36, 3.03], [9.49, 8.67, 6.67], [0.02, 10.2, 12.86], [12.72, 1.08, 3.85], [2.13, 11.61, 5.45], [1.56, 5.82, 8.46], [10.6, 2.68, 1.32], [13.09, 6.29, 11.13], [1.08, 0.46, 14.29], [4.57, 4.85, 7.05], [6.72, 10.09, 10.19], [5.6, 12.05, 7.23], [5.32, 10.61, 0.07], [2.33, 7.3, 12.26], [12.54, 2.19, 12.71], [7.79, 13.85, 10.13], [6.84, 13.55, 2.03]]}}, "density": {"method": "The volume that VASP's r²SCAN+rVV10 gave after the learned potential's quench.", "known_error": "It was about 4% under the measured density in 32 chalcogenide glasses and films.", "g_per_cm3": 5.15}, "thermal_conductivity": {"method": "Calculated by the harmonic theory of Allen and Feldman, in r²SCAN+rVV10 without spin, by our plane-wave PAW DFT code. That relaxed the cell's atoms again at its volume, to 0.003 eV/Å, and found its force constants by perturbation theory, at 300 eV and Γ. They were interpolated to 4×4×4 wavevectors, with the long-ranged forces of the Born charges. A mode's diffusivity sums its couplings to the others by the heat flux, and we gave that sum's delta function a Gaussian's standard deviation of 0.34 meV, which is four spacings of the lower half of the modes. The modes have Bose–Einstein statistics, and the structure is frozen at every temperature. Anharmonicity, the long free paths of sound waves, any electrons' heat and a film's interfaces are left out.", "known_error": "It usually reads low, and it failed its check on changes. For about 35 chalcogenide glasses and films at room temperature, it gave a median of about 0.75 of the measured value, and 0.6 to 1.15 for eight in ten. Most bulk selenides read about 0.7, as did Ge₂Sb₂Te₅, the best-measured film, while one laboratory's films and two Te-rich glasses mostly read high. It followed the changes among bulk Ge–Ga–Se glasses, but among like tellurides it did worse than assuming none. Other temperatures are unchecked, and many such glasses soften or crystallise below 600 K.", "cautions": ["Some of these results are doubtful; see the notes after them."], "at_300_k_w_per_m_k": 0.158, "along_x_y_and_z_at_300_k_w_per_m_k": [0.165, 0.153, 0.155], "by_temperature_w_per_m_k": {"100 K": 0.144, "150 K": 0.152, "200 K": 0.155, "250 K": 0.157, "300 K": 0.158, "400 K": 0.159, "500 K": 0.159, "600 K": 0.159}, "notes_on_the_results": {"cautions": ["In this cell, some interpolated modes away from Γ are imaginary, and are left out."]}}, "dielectric_response": {"method": "Perturbation theory in r²SCAN+rVV10 by our DFT code, on one shifted k-point, with the ions' part from the harmonic modes at Γ. One soft mode can dominate that part in a cell.", "known_error": "These weren't checked against measurements, and defect levels in a quenched cell's gap can inflate them. In 99 chalcogenide cells the electronic constant was a median 6% above that of a method in VASP, and the static one 9%. In this cell, the program warned that the k-points may be too few for this response.", "electronic_dielectric_constant": 12.5, "static_dielectric_constant": 23.5, "mean_born_charges_e": {"As": 0.37, "Sb": 2.64, "Se": -1.87}}, "run_times": ["r²SCAN+rVV10 relaxation, perturbation theory with a field and Allen–Feldman sums in our DFT code (100 atoms): 1,091 s on 16 vCPUs (AMD EPYC)."]}